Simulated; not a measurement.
{"formula": "GdAgSe2", "space_group": "I4_1md", "property": "surface energy and band edges", "of": {"face": "(0 0 1)", "terminations": ["Se, with Gd at 0.16 Å, Se at 0.29 Å and Ag at 0.46 Å beneath it as cut", "Ag, with Se at 0.17 Å beneath it as cut"]}, "method": {"name": "r²SCAN+rVV10 on a slab", "program": "dft"}, "notes": ["The cut breaks 6.2 Gd–Se (2.87 to 2.89 Å) and 3.1 Ag–Se (2.86 Å) bonds per nm², besides 3.1 Ag–Se (3.49 Å) contacts, for the two new faces together.", "The slab's two sides differ, so its energy and stress are their means, and any pair of numbers is in the order of the terminations.", "The slab is bare and stoichiometric. A learned potential (PET-OMat, with Tb for Gd) chose its cut.", "The remaining notes are on the crystal's structure and ground state.", "r²SCAN+rVV10 can choose the wrong magnetic order, or give one to a crystal that really has none."], "caution": "Some of these results are doubtful; see the notes after them.", "values": {"mean_surface_energy_J_per_m2": null, "ionisation_energy_eV": null, "electron_affinity_eV": null}, "structure": {"cell": {"a": 5.7, "c": 12.107}, "sites": [["Ag", "4a", 0, 0, 0], ["Gd", "4a", 0, 0, 0.4749], ["Se", "4a", 0, 0, 0.2359], ["Se", "4a", 0, 0, 0.712]], "relaxed_in": "r²SCAN+rVV10", "starting_structure": "a calculated one from the Materials Project", "slab": {"atoms": 48, "thickness_A": 18.2, "surface_cell": {"a": 8.06, "b": 8.06, "gamma": 90.0}}}, "ground_state": {"method": "r²SCAN+rVV10", "program": "dft", "energy_above_hull_meV_per_atom": 38, "magnetic_order": "antiferromagnetic"}, "notes_on_the_results": {"notes": ["As cut, the slab has an electric field inside, from a polar cut or from charge that passes between its sides, and it wasn't relaxed. Another termination of this face needn't have one. Such a field tilts a slab's levels, and makes its energy depend on its thickness. So its figures are unreliable, and none is given as a value.", "The remaining notes are on the crystal's structure and ground state.", "The crystal lies 38 meV per atom above another structure of this formula, one from Alexandria in space group P-42_1m.", "At its size, the gap in r²SCAN+rVV10 is typically 20 to 40% too narrow, by our tests, and can be under half the real one."], "on_the_method": {"known_error": "None applies, since it gives no value."}}, "run_times": {"this_property": ["The learned potential PET-OMat, first guess at the structure, which DFT may not use (16 atoms): 7 s on 4 vCPUs (AMD EPYC).", "The learned potential PET-OMat, screening and relaxations of candidate slabs, 5 runs (at most 96 atoms): from 29 s (1 face) to 8.3 min (12 faces) on 16 vCPUs (AMD EPYC), summing to 15 min.", "r²SCAN+rVV10 single point, 15 runs (spin-polarised): from 12 s (16 atoms, 96 k-points) to 15 min (96 atoms, 9 k-points, cell with vacuum) on 16 vCPUs, summing to 66 min.", "r²SCAN+rVV10 single point, 2 runs (96 atoms, 25 k-points, spin-polarised, cell with vacuum): 9.6 to 22 min each on 32 vCPUs (Intel Xeon).", "r²SCAN+rVV10 relaxation in a fixed cell, 4 runs (spin-polarised, cell with vacuum): from 4.8 min (48 atoms, 16 k-points, 10 steps) to 18 min (96 atoms, 4 k-points, 9 steps) on 16 vCPUs, summing to 34 min.", "r²SCAN+rVV10 single point with band energies, 4 runs (spin-polarised): from 18 s (16 atoms, 3×3×3 k-mesh, bands at 1 k-point) to 36 min (96 atoms, 9 k-points, bands at 14 k-points, cell with vacuum) on 16 vCPUs (Intel Xeon), summing to 43 min.", "HSE06 single point with band energies (16 atoms, 3×3×3 k-mesh, bands at 2 k-points, spin-polarised): 2.4 min on 16 vCPUs (Intel Xeon).", "PBEsol+U single point (16 atoms, 8 k-points, spin-polarised): 11 s on 4 vCPUs (AMD EPYC).", "HSE06 single point (16 atoms, 3×3×3 k-mesh, spin-polarised): 6.1 min on 16 vCPUs (AMD EPYC).", "HSE06 single point (64 atoms, 4 k-points, spin-polarised, cell with vacuum): 7.3 min on 16 vCPUs (AMD EPYC).", "Together these used 63 vCPU-hours.", "These runs were for 5 cuts of its faces together."]}}